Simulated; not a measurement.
{"formula": "Ba4SrU3O12", "space_group": "C2", "property": "refractive index and optical absorption", "method": {"name": "r²SCAN+U by independent particles, moved to HSE06's gap, without excitons, local fields, phonons or spin–orbit coupling", "program": "dft", "known_error": "We have no test on magnets, and in our tests on 54 other crystals with direct gaps over 1.2 eV, it missed the refractive index measured below the gap by 3% on average."}, "notes": ["Spin–orbit coupling, which is left out, splits a partly filled f shell, and may change the gap and this spectrum markedly.", "The onsets share the error of HSE06's gap. We have no test on such magnets, and in our tests on four magnetic dioxides of actinides HSE06 missed the measured gap by 0.3 eV on average.", "Coordinates of k are in the reciprocal axes of the conventional cell.", "The remaining notes are on the crystal's structure and ground state.", "The ground state's moments on uranium are the spins alone, without the orbital moments that spin–orbit coupling brings. The real moments on uranium, and their order, may be quite different, or they may vanish.", "In our tests on UO₂, CeO₂ and CeF₃, the gap in r²SCAN+U was about 1 to 3 eV too narrow (against the measured gaps in Chen and Kaltsoyannis, J. Phys. Chem. C 126, 11426, 2022; Lukens et al., Chemical Science, 2023; and Itoh et al., Journal of Luminescence, 2009).", "With spin–orbit coupling a gap in r²SCAN+U is usually too narrow, so it needn't be nearer the real one than the gap without.", "r²SCAN+U can choose the wrong magnetic order, or give one to a crystal that really has none.", "With a U, an order of the f orbitals can distort a crystal far more than it really does."], "caution": "Some of these results are doubtful; see the notes after them.", "structure": {"cell": {"a": 8.794, "b": 12.624, "c": 7.665, "beta": 124.94}, "sites": [["Ba", "2a", 0, 0, 0], ["Ba", "2a", 0, 0.4988, 0], ["Ba", "4c", 0.2463, 0.2377, 0.4882], ["Sr", "2b", 0, 0.4958, 0.5], ["U", "2b", 0, 0.9995, 0.5], ["U", "4c", 0.249, 0.7501, 0.9998], ["O", "2a", 0, 0.2105, 0], ["O", "2a", 0, 0.7895, 0], ["O", "4c", 0.0896, 0.3618, 0.7701], ["O", "4c", 0.0935, 0.638, 0.7662], ["O", "4c", 0.1717, 0.1311, 0.7554], ["O", "4c", 0.1739, 0.8697, 0.7569], ["O", "4c", 0.1932, 0.0145, 0.4217]], "relaxed_in": "r²SCAN+U (U = 1 eV on uranium)", "starting_structure": "a calculated one from the Alexandria database"}, "values": {"refractive_index_at_long_wavelengths": 2.01, "electronic_permittivity": 4.06, "refractive_index_at_589_nm": 2.07, "refractive_index_at_589_nm_by_polarisation": {"perpendicular to the bc plane": 2.01, "along c": 2.09, "along b": 2.1}, "birefringence_at_long_wavelengths": 0.061, "birefringence_at_589_nm": 0.091, "abbe_number": null, "onset_of_direct_absorption_at_1_per_μm_eV": 1.98, "onset_above_band_gap_eV": 0.04, "onset_of_direct_absorption_at_10_per_μm_eV": 5.46, "direct_absorption_at_589_nm_per_μm": 2.6, "efficiency_of_an_ideal_solar_cell_0.5_μm_thick_by_direct_absorption_percent": 20.4}, "ground_state": {"method": "r²SCAN+U", "program": "dft", "energy_above_hull_meV_per_atom": 0, "magnetic_order": "ferromagnetic", "kind_of_order_is_decided_in_this_method": false}, "notes_on_the_results": {"notes": ["Every transition is moved up by 1.10 eV, which makes the least direct gap 1.97 eV, as in HSE06. The band gap in HSE06 is 1.93 eV, and without phonons nothing is absorbed between the two.", "The transition across r²SCAN+U's least direct gap, at the zone-boundary point k = (0, 1, 0.5), is forbidden or nearly so: its Kane energy 2|p|²/m is under 0.01 eV. No transition at that point up to 3.0 eV higher has a mean Kane energy of 1 eV.", "Some polarisation reaches 1 per μm at 1.97 eV, and at 2.21 eV all of them do, a spread of 0.24 eV. The first polarisation lies at 51° from c and the last at 13° from a, 61° apart.", "Up to 9 eV, the mean ε₂, smoothed by 0.1 eV, has peaks of 0.78 at 2.6 eV and 6.3 at 8.2 eV.", "Light of 589 nm lies above the direct gap, so the index there is the real part of a complex one, which we haven't tested and which can change fast with the wavelength. The mean index rises by 0.0258 from 656 to 486 nm, for an Abbe number of 41.5, which doesn't count, since the crystal absorbs at or near those wavelengths.", "Sunlight (AM1.5G) offers 16.1 mA/cm² above the band gap of 1.93 eV, of which a film 500 nm thick on a mirror, with no reflection at its front, absorbs 13.6. With only the radiative loss of a perfect absorber with that gap, a film's efficiency would be 20.4%. That is as uncertain as the absorption near the edge.", "The shift exceeds the gap that it corrects, so the strength of the absorption near the edge is uncertain. Where that absorption is strong, the index is uncertain too, even at long wavelengths. In a magnet one shift for all transitions is crude, and those within an ion's own shell, which colour many such crystals, are missing. With uranium, spin–orbit coupling could lower the edge by anything from almost nothing to about 1.2 eV, and no value from this spectrum is corrected for that. If p, d or f levels of uranium form a band edge, spin–orbit coupling mixes them, which can brighten a weak or forbidden transition, though not one that parity forbids, and can shrink the spread between polarisations. r²SCAN+U misplaces the f levels of uranium, so the transitions from or to them are unreliable.", "The remaining notes are on the crystal's structure and ground state.", "The crystal's relaxation began in space group Im-3m with 20 atoms in the primitive cell, and didn't keep that symmetry.", "The magnetic order is undecided, since the lowest states are too close to rank with confidence.", "The gap depends on the order: in r²SCAN+U and on the same k-points, another state, with opposed spins and no net moment, has a gap that is 0.24 eV wider."]}, "run_times": {"this_property": ["HSE06 single point with band energies, 2 runs (20 atoms, 3×3×3 k-mesh, bands at 5 k-points, spin-polarised): 11 to 13 min each on 16 vCPUs (Intel Xeon).", "PBEsol+U single point, 2 runs (20 atoms, 8 k-points, spin-polarised): 47 s to 2.3 min each on 4 vCPUs (Intel Xeon).", "PBEsol+U search for the lowest filling of the orbitals (20 atoms, 8 k-points, spin-polarised, light settings): 9.6 min on 4 vCPUs (Intel Xeon).", "r²SCAN+U single point with independent-particle optics, 2 runs (20 atoms, 105 k-points, spin-polarised): 2.3 min (1 k-point for the optics, 89 empty bands) and 43 min (131 empty bands, k·p interpolation between the k-points) on 16 vCPUs (Intel Xeon).", "Together these used 19 vCPU-hours."]}}